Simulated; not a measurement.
{"material": "amorphous SiO₂/largely crystalline HfO₂ with an oxide layer of 50% Li and 50% Mg", "family": "dipole layers between amorphous silica and largely crystalline hafnia", "design": {"dopant": "Li", "codopant": "Mg", "share": 50}, "added_cations_1e14_per_cm2": {"Li": 3.63, "Mg": 3.63}, "method": "Learned potentials made this structure. NEP89 quenched the two films, and PET-MAD relaxed them, and then, with every mass set to 25 u, melted the middle of the stack at 5000 K, held it at 3200 K for 4.5 ps, cooled it to 1400 K in 9 ps and then to 100 K, and relaxed it. r²SCAN at 500 eV (PAW, Γ point, dipole correction) then relaxed it for up to 12 steps, towards 0.12 eV/Å. Atoms tagged 0 stayed where the potentials put them, and those tagged 2 moved as one body. The undoped stacks' and crystalline oxides' values were calculated beforehand in the DFT code, with the same PAW files. A threshold shift is the vacuum step of a blank, which is the same stack with a layer of HfO₂, less this stack's.", "check_against_measurements": "This method missed its check: for six elements, differences between mean shifts were 0.32 V off, where 0.25 was allowed and predicting no change gives 0.44. That supports a large change's direction, and not its size. The other quantities are unchecked. No measured shift was compared for Li.", "limits": "There is no silicon channel, gate metal or fixed charge, and the layer was put at the interface by hand. The potentials have no explicit long-range electrostatics. PET-MAD's energies favour large dipoles more than r²SCAN's do, so it probably exaggerates differences between layers. The slab's free faces can set its gap. The melt's height is fixed by an assumed volume for each oxide, which the added thickness mostly repeats.", "note": "This is one small glass. Its step scatters from glass to glass by 0.6 to 1.2 V, depending on the layer, so only the mean of many is a prediction. A state's shares are as the DFT code divides it among the atoms, and another division would give other shares.", "zero_of_the_shifts": "The blank only adds HfO₂ to HfO₂, which should shift nothing, yet its vacuum step lies 0.26 ± 0.05 V from that of the stack with no layer, for an unknown cause. So the zero of these shifts is unsure by about that much, and those from the blank were mostly more negative than the measured ones.", "threshold_shift_of_all_cells_V": {"mean": -0.678, "standard_error": 0.085, "cells": 128, "mean_from_the_stack_with_no_layer": -0.414}, "r2SCAN": {"vacuum_step_hafnia_less_silica_eV": 0.493, "slab_gap_eV": 3.394, "highest_filled_state_shares": {"O": 0.95, "Si": 0.0, "Hf": 0.05, "Mg": 0.01, "Li": 0.0}, "lowest_empty_state_shares": {"O": 0.66, "Si": 0.29, "Hf": 0.0, "Mg": 0.0, "Li": 0.04}, "threshold_shift_V": -1.51, "largest_force_left_eV_per_angstrom": 0.067, "dopants": {"Li": {"effective_coordination_number": 2.97, "oxygen_bond_angstrom": 1.956, "share_of_its_oxygens_on_Si": 0.8, "share_of_its_oxygens_on_Hf": 0.3}, "Mg": {"effective_coordination_number": 4.66, "oxygen_bond_angstrom": 2.031, "share_of_its_oxygens_on_Si": 0.4, "share_of_its_oxygens_on_Hf": 0.8}}, "Si_O_Si_bridges": 43, "oxygens_on_one_Si": 10, "O_O_bonds": 0}, "structure_from_the_learned_potentials": {"cell_angstrom": [10.5, 10.5, 28.0], "elements": "O Si O O O Si Si Si Si O O Si O O O O Si O O O O O O Si O Si O O O O O Si O O O O Si O O Si O O Si O Si Si O O O Si Si Si Si O Si Si O Si O O O Si Si O O O O O O O O O O Hf O O O Hf Hf Hf O O O Hf O O O O Hf Hf Hf Hf O Hf Hf O O O O O Hf Hf O O O Hf Hf Hf O O O O O O O Hf O O O O O O O Hf O O Hf Hf Hf O O Hf O O O O Hf O O O O O O Hf Mg Mg O Li Mg Mg O Li Li O O O Li O", "tags": "10011101111111000001100011010111011110101011100001010001110100000111000122221112212121111111212211222121222122221112111221121212211122112211221211111111111111", "positions_angstrom": [[8.384, 1.835, 12.098], [4.524, 10.298, 5.963], [1.972, 4.996, 6.509], [3.826, 0.447, 9.881], [0.411, 0.988, 11.56], [4.514, 1.664, 10.72], [3.104, 3.962, 7.08], [4.725, 7.497, 10.965], [7.003, 2.64, 11.768], [3.165, 7.668, 11.398], [9.882, 3.158, 10.491], [3.797, 0.067, 14.994], [6.148, 1.625, 10.797], [7.542, 4.072, 11.106], [4.598, 0.019, 7.601], [3.506, 0.895, 5.3], [0.924, 6.164, 6.974], [7.426, 4.479, 6.356], [9.435, 8.549, 8.673], [7.031, 9.629, 13.911], [1.072, 7.989, 13.082], [1.912, 10.171, 6.905], [0.801, 6.593, 8.544], [9.848, 1.529, 6.308], [7.047, 9.54, 16.885], [1.703, 7.154, 11.856], [3.828, 8.836, 5.739], [9.891, 9.71, 14.077], [4.62, 3.964, 6.412], [3.859, 1.618, 12.22], [4.294, 3.244, 10.33], [10.209, 7.27, 9.537], [3.237, 8.404, 8.258], [6.031, 2.992, 13.016], [1.827, 5.546, 12.127], [5.645, 7.785, 12.282], [4.507, 2.528, 13.458], [7.57, 10.186, 7.556], [8.79, 4.482, 15.254], [2.565, 8.672, 6.783], [9.501, 7.098, 14.647], [9.697, 3.078, 6.714], [2.014, 4.504, 13.504], [1.672, 5.363, 14.775], [5.786, 8.579, 13.762], [2.15, 1.126, 6.183], [9.974, 0.565, 7.621], [9.91, 5.659, 6.59], [6.497, 2.114, 6.944], [4.7, 4.567, 9.454], [7.138, 0.727, 6.373], [0.091, 8.24, 14.379], [8.919, 4.444, 7.062], [8.658, 4.427, 8.681], [4.135, 9.626, 8.886], [8.869, 4.472, 10.234], [5.071, 8.675, 9.86], [9.55, 1.525, 10.961], [6.092, 4.233, 8.558], [4.672, 1.518, 14.723], [2.488, 2.455, 7.079], [8.942, 10.105, 8.439], [6.124, 3.7, 7.015], [1.508, 7.546, 6.3], [8.492, 1.073, 5.528], [9.365, 6.056, 10.354], [8.894, 0.458, 9.872], [0.643, 7.827, 10.734], [3.309, 4.565, 8.545], [6.03, 0.002, 5.427], [0.724, 1.404, 5.45], [4.894, 5.968, 10.289], [3.607, 2.694, 20.882], [5.357, 3.811, 21.163], [0.11, 5.221, 20.681], [5.35, 5.182, 22.632], [8.916, 6.586, 19.018], [7.168, 0.292, 18.522], [5.565, 8.02, 17.139], [7.11, 1.228, 22.273], [7.107, 10.471, 20.691], [3.562, 3.841, 13.588], [1.856, 10.432, 22.645], [5.323, 2.852, 17.446], [7.104, 7.945, 20.874], [3.986, 9.809, 16.495], [3.698, 7.09, 17.015], [4.422, 9.454, 13.961], [1.886, 7.856, 17.257], [3.639, 0.233, 18.506], [0.062, 5.43, 18.633], [1.919, 2.825, 17.537], [3.595, 5.222, 20.682], [7.245, 5.517, 18.6], [8.86, 3.81, 21.166], [8.853, 5.185, 22.633], [3.594, 1.718, 17.126], [6.908, 4.18, 17.021], [8.862, 10.432, 22.643], [5.357, 10.433, 22.646], [5.354, 9.063, 21.173], [3.701, 5.541, 18.568], [3.604, 10.47, 20.689], [0.621, 1.434, 16.864], [0.109, 2.695, 20.884], [3.6, 6.473, 22.267], [1.857, 3.812, 21.17], [10.487, 0.321, 18.494], [0.108, 10.472, 20.685], [0.103, 7.946, 20.877], [5.361, 2.375, 22.693], [1.849, 7.625, 22.696], [8.837, 9.448, 19.085], [9.005, 1.718, 15.188], [5.343, 4.064, 19.075], [3.608, 1.226, 22.273], [5.399, 1.359, 18.85], [8.823, 4.076, 18.886], [1.91, 6.525, 18.81], [1.86, 2.375, 22.7], [5.355, 7.622, 22.695], [7.36, 6.924, 17.029], [5.985, 7.467, 14.946], [7.102, 6.475, 22.262], [0.098, 6.837, 17.105], [7.1, 5.221, 20.677], [8.201, 10.423, 15.355], [8.855, 9.063, 21.169], [0.109, 1.224, 22.273], [1.859, 9.342, 18.616], [3.642, 4.166, 17.117], [8.662, 3.064, 16.777], [7.111, 2.696, 20.879], [8.85, 7.625, 22.694], [5.287, 9.29, 18.863], [1.84, 4.069, 19.101], [1.853, 9.063, 21.17], [3.602, 7.946, 20.883], [6.978, 1.63, 16.812], [0.192, 4.053, 17.055], [1.854, 5.183, 22.644], [8.858, 2.376, 22.7], [1.882, 1.352, 18.984], [0.103, 6.477, 22.267], [7.698, 6.224, 15.208], [10.454, 5.495, 15.564], [2.315, 0.494, 14.549], [1.744, 1.436, 12.999], [0.658, 0.125, 15.455], [8.941, 8.055, 17.648], [9.683, 9.798, 16.721], [1.094, 3.168, 11.314], [0.227, 9.7, 12.178], [1.031, 3.267, 13.156], [1.217, 8.598, 15.506], [8.875, 1.485, 18.476], [9.641, 3.049, 13.976], [5.467, 6.606, 18.673]]}, "structure_after_r2SCAN": {"cell_angstrom": [10.5, 10.5, 28.0], "elements": "O Si O O O Si Si Si Si O O Si O O O O Si O O O O O O Si O Si O O O O O Si O O O O Si O O Si O O Si O Si Si O O O Si Si Si Si O Si Si O Si O O O Si Si O O O O O O O O O O Hf O O O Hf Hf Hf O O O Hf O O O O Hf Hf Hf Hf O Hf Hf O O O O O Hf Hf O O O Hf Hf Hf O O O O O O O Hf O O O O O O O Hf O O Hf Hf Hf O O Hf O O O O Hf O O O O O O Hf Mg Mg O Li Mg Mg O Li Li O O O Li O", "tags": "10011101111111000001100011010111011110101011100001010001110100000111000122221112212121111111212211222121222122221112111221121212211122112211221211111111111111", "positions_angstrom": [[8.426, 1.823, 12.06], [4.524, 10.298, 5.963], [1.972, 4.996, 6.509], [3.834, 0.432, 9.878], [0.477, 1.011, 11.461], [4.552, 1.652, 10.694], [3.104, 3.962, 7.08], [4.783, 7.507, 10.876], [7.047, 2.619, 11.731], [3.219, 7.728, 11.25], [9.9, 3.165, 10.457], [3.815, 0.007, 14.87], [6.186, 1.622, 10.741], [7.563, 4.065, 11.09], [4.598, 0.019, 7.601], [3.506, 0.895, 5.3], [0.924, 6.164, 6.974], [7.426, 4.479, 6.356], [9.435, 8.549, 8.673], [7.077, 9.627, 13.742], [1.216, 7.958, 13.018], [1.912, 10.171, 6.905], [0.801, 6.593, 8.544], [9.848, 1.529, 6.308], [7.045, 9.455, 16.693], [1.796, 7.161, 11.764], [3.828, 8.836, 5.739], [9.947, 9.659, 13.843], [4.62, 3.964, 6.412], [3.908, 1.602, 12.186], [4.312, 3.224, 10.298], [10.216, 7.282, 9.54], [3.237, 8.404, 8.258], [6.089, 2.952, 12.985], [1.962, 5.548, 11.975], [5.72, 7.773, 12.163], [4.561, 2.506, 13.419], [7.57, 10.186, 7.556], [8.893, 4.417, 15.05], [2.565, 8.672, 6.783], [9.577, 7.049, 14.467], [9.697, 3.078, 6.714], [2.128, 4.532, 13.376], [1.781, 5.429, 14.614], [5.847, 8.574, 13.635], [2.15, 1.126, 6.183], [9.974, 0.565, 7.621], [9.91, 5.659, 6.59], [6.497, 2.114, 6.944], [4.703, 4.561, 9.446], [7.138, 0.727, 6.373], [0.143, 8.226, 14.245], [8.919, 4.444, 7.062], [8.658, 4.427, 8.681], [4.135, 9.626, 8.886], [8.89, 4.479, 10.231], [5.149, 8.674, 9.76], [9.584, 1.525, 10.923], [6.092, 4.233, 8.558], [4.727, 1.47, 14.659], [2.488, 2.455, 7.079], [8.942, 10.105, 8.439], [6.124, 3.7, 7.015], [1.508, 7.546, 6.3], [8.492, 1.073, 5.528], [9.378, 6.066, 10.345], [8.895, 0.462, 9.853], [0.687, 7.847, 10.689], [3.309, 4.565, 8.545], [6.03, 0.002, 5.427], [0.724, 1.404, 5.45], [4.923, 5.965, 10.242], [3.709, 2.553, 20.667], [5.46, 3.67, 20.948], [0.213, 5.08, 20.466], [5.453, 5.041, 22.417], [9.019, 6.455, 18.813], [7.287, 0.157, 18.337], [5.654, 7.894, 16.971], [7.212, 1.087, 22.058], [7.21, 10.33, 20.476], [3.659, 3.844, 13.512], [1.958, 10.291, 22.43], [5.426, 2.722, 17.219], [7.207, 7.804, 20.659], [3.984, 9.692, 16.325], [3.805, 6.961, 16.803], [4.467, 9.437, 13.806], [2.009, 7.761, 17.045], [3.721, 0.112, 18.339], [0.184, 5.334, 18.426], [2.024, 2.7, 17.365], [3.698, 5.081, 20.466], [7.348, 5.394, 18.395], [8.963, 3.669, 20.951], [8.956, 5.044, 22.418], [3.681, 1.589, 16.969], [7.011, 4.044, 16.812], [8.965, 10.291, 22.428], [5.46, 10.292, 22.431], [5.457, 8.922, 20.958], [3.802, 5.409, 18.349], [3.706, 10.329, 20.474], [0.728, 1.313, 16.729], [0.212, 2.554, 20.669], [3.703, 6.332, 22.052], [1.96, 3.671, 20.955], [10.58, 0.204, 18.321], [0.211, 10.331, 20.47], [0.206, 7.805, 20.662], [5.463, 2.234, 22.478], [1.952, 7.484, 22.481], [8.944, 9.309, 18.87], [9.251, 1.643, 15.014], [5.436, 3.921, 18.846], [3.711, 1.084, 22.058], [5.538, 1.23, 18.599], [8.939, 3.953, 18.634], [2.02, 6.422, 18.587], [1.962, 2.234, 22.485], [5.458, 7.481, 22.48], [7.458, 6.819, 16.833], [6.047, 7.435, 14.781], [7.205, 6.334, 22.047], [0.202, 6.762, 16.91], [7.202, 5.08, 20.462], [8.202, 10.445, 15.227], [8.958, 8.922, 20.954], [0.212, 1.083, 22.058], [1.941, 9.224, 18.42], [3.755, 4.032, 16.888], [8.796, 2.984, 16.597], [7.214, 2.555, 20.664], [8.953, 7.484, 22.479], [5.353, 9.153, 18.681], [1.955, 3.97, 18.888], [1.956, 8.922, 20.955], [3.705, 7.805, 20.668], [7.153, 1.486, 16.522], [0.324, 3.964, 16.824], [1.956, 5.042, 22.428], [8.961, 2.234, 22.485], [1.978, 1.247, 18.833], [0.206, 6.336, 22.052], [7.794, 6.172, 15.007], [10.545, 5.443, 15.375], [2.355, 0.48, 14.399], [1.836, 1.46, 12.884], [0.61, 0.16, 15.223], [9.056, 7.927, 17.43], [9.654, 9.75, 16.499], [1.132, 3.162, 11.21], [0.344, 9.714, 12.111], [1.142, 3.295, 13.036], [1.228, 8.622, 15.396], [8.963, 1.37, 18.304], [9.755, 3.043, 13.861], [5.57, 6.469, 18.479]]}, "run_times": ["melt and quench of 2 cells with the learned potential PET-MAD, 64 runs (158 atoms): 2,810 to 4,881 s each on 4 vCPUs (AMD EPYC, Intel Xeon).", "r²SCAN relaxation, 128 runs (158 atoms): 86 to 916 s each on 16 vCPUs (AMD EPYC, Intel Xeon).", "HSE06 single point, 4 runs (158 atoms): 367 to 1,049 s each on 16 vCPUs (AMD EPYC, Intel Xeon)."]}